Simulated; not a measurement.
{"formula": "Na3MoO4Cl", "space_group": "P4/nmm", "property": "each d shell's own U and V, and the gap and moments with them", "method": {"name": "linear response for U and V, starting from the crystal as relaxed in r²SCAN", "program": "dft", "settings": {"element": "Mo"}, "run_in": "PBEsol+U+V", "as_run": ["The DFT code calculated U and V by linear response in PBEsol, without spin and with no atom moved, and repeated that until they were self-consistent."], "by_quantity": ["band gap: PBEsol with its own U and V"], "in_general": "U, the repulsion within a d shell, and V, that with the ligands' p shells, come from their occupations' response to shifted levels, self-consistently in PBEsol, on the ground state's structure and magnetic order. A U belongs to its functional and orbitals, here the 2+ ions'. Gaps missed measured ones by 0.7 eV on average. A 3d oxide's valence top can be falsely O p, as in LiCoO₂. The DFT code calculates the states, their responses and each U and V. Our own scripts take means, gaps and orbitals' shares from its outputs, and the middle of any V that it gives only as a range.", "caveats": ["U and V are calculated, but the orbitals on which they act were chosen here partly for giving gaps nearer to some measured ones, perhaps including this crystal's."]}, "notes": ["The DFT code calculated U and V by linear response in PBEsol, without spin and with no atom moved, and repeated that until they were self-consistent."], "structure": {"origin_choice": 2, "cell": {"a": 7.456, "c": 5.304}, "sites": [["Na", "2c", 0.25, 0.25, 0.3566], ["Na", "4d", 0, 0, 0], ["Mo", "2b", 0.75, 0.25, 0.5], ["O", "8i", 0.25, 0.5602, 0.299], ["Cl", "2c", 0.25, 0.25, 0.8415]], "relaxed_in": "r²SCAN", "starting_structure": "a measured one from the Crystallography Open Database"}, "values": {"mean_U_by_linear_response_in_eV": 3.09, "mean_V_to_the_ligands_by_linear_response_in_eV": 1.13, "band_gap_by_PBEsol+U+V_in_eV": 4.75, "largest_moment_of_an_atom_by_PBEsol+U+V_in_μB": 0, "d_share_of_the_valence-band_top_by_PBEsol+U+V_in_%": 0}, "notes_on_the_results": {"notes": ["U: Mo 3.09 eV. V: Mo–O 1.13 eV at 1.77 Å.", "Raising the d levels of one Mo atom drives electrons out of its shell at 0.447 per eV with the potential held, and at 0.163 once the other electrons have responded. U is roughly the difference of those two rates' reciprocals.", "Occupations of the natural d orbitals, out of 1: Mo, 3.94 electrons, 0.40 × 3, 0.38 × 2 of each spin.", "Band gap: U and V give 4.75 eV, the same U alone gives 4.45 eV, and plain PBEsol gives 4.37 eV.", "Within 0.3 eV of the k-mesh's band edges, the valence band is 87% O p and 12% Cl p, and the conduction band 41% Mo d, 18% O p and 41% other orbitals. Here d is counted on the 2+ ions' orbitals, and the other orbitals are all the rest, such as s bands and the other cations' empty shells."]}, "run_times": {"this_calculation": ["PBEsol+U+V self-consistent Hubbard parameters by DFPT with ground states and bands (18 atoms, 8 k-points, 8-point q-mesh): 2.5 min on 16 vCPUs (Intel Xeon)."]}}